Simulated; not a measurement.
{"formula": "MnPd9Cu2", "space_group": "P4/mmm", "property": "magnetic ground state among collinear orders", "method": {"name": "r²SCAN", "program": "dft", "known_error": "On metals of V to Ni other than oxides and halides in our tests, it told rightly whether a magnet has a net moment or is an antiferromagnet in 82 of 96, made strong magnets' net moments 14% too large on average, and gave moments to 13 of 22 that have no magnetic order. Its competing phases and elements may have used any of our builds. Put on one zero, their energies agreed within 0.13 meV per atom in nine of ten, but about one magnetic run in fifty ended in another state."}, "notes": ["The moments are spins alone, and a site's is that within a sphere whose radius is about 0.4 of its atom's shortest bond.", "A label such as Pd1 counts that element's sites, in the structure's order.", "Moments that are too large can reverse the polarisation's sign, as they do in iron.", "In our tests r²SCAN made most magnetic metals' net moments too large, a few by over half. A weak moment can be several times too large, and even a large one may not be real."], "caution": "Some of these results are doubtful; see the notes after them.", "structure": {"cell": {"a": 3.867, "c": 11.538}, "sites": [["Mn", "1a", 0, 0, 0], ["Pd", "1c", 0.5, 0.5, 0], ["Pd", "2e", 0, 0.5, 0.5], ["Pd", "2h", 0.5, 0.5, 0.3348], ["Pd", "4i", 0, 0.5, 0.17], ["Cu", "2g", 0, 0, 0.3361]], "relaxed_in": "r²SCAN", "starting_structure": "a calculated one from the Alexandria database"}, "values": {"magnetic_order": "ferromagnetic", "kind_of_order_is_decided_in_this_method": true, "net_moment_μB_per_formula_unit": 6.02, "magnetisation_T": 0.41, "site_moments_μB": {"Mn": 4.17, "Pd1": 0.25, "Pd2": 0.16, "Pd3": 0.18, "Pd4": 0.22}, "spin_polarisation_at_fermi_level_percent": -16, "list_of_orders": [{"order": "parallel spins", "energy_meV_per_magnetic_atom": 0}, {"order": "spins opposed in none of the Mn–Mn pairs at 3.87 Å and half at 11.54 Å", "energy_meV_per_magnetic_atom": 9.3}, {"order": "spins opposed in none of the Mn–Mn pairs at 3.87 Å and all at 11.54 Å", "energy_meV_per_magnetic_atom": 21}, {"order": "spins opposed in half of the Mn–Mn pairs at 3.87 Å and all at 11.54 Å", "energy_meV_per_magnetic_atom": 59}, {"order": "spins opposed in all of the Mn–Mn pairs at 3.87 Å and all at 11.54 Å", "energy_meV_per_magnetic_atom": 67}]}, "ground_state": {"method": "r²SCAN", "program": "dft", "energy_above_hull_meV_per_atom": 11}, "notes_on_the_results": {"notes": ["By their coarse meshes of k-points, the list's energies can be several meV off.", "The polarisation is averaged over about 0.1 eV, and is negative since it favours the minority spin.", "This is the lowest state found from seven collinear starts. The list's distances and energies, per Mn, are from rougher runs with fewer k-points, on the structure relaxed from parallel spins. With the full k-points, and relaxed only where that promised a gain, the best other state of short period (spins opposed in none of the pairs at 3.87 Å and all at 11.54 Å) lies 18.8 meV per Mn higher. An order that turns over less often, as with two layers up and two down, or unevenly, as with one spin in four, lies closer to parallel spins, at +10.2 meV per Mn with the full k-points, but isn't counted as the best other state. The list leaves out further states, from +60 up."]}}